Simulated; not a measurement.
{"formula": "VCoCuGa", "space_group": "F-43m", "property": "relaxed structure and formation energy", "method": {"name": "r²SCAN", "program": "dft", "known_error": "On alloys and other crystals with few anions or none in our tests, it missed measured formation enthalpies by 0.05 eV per atom and volumes by 1.5% on average. Its competing phases and elements may have used any of our builds. Put on one zero, their energies agreed within 0.13 meV per atom in nine of ten, but about one magnetic run in fifty ended in another state."}, "notes": ["A learned potential took the relaxation's first steps, and DFT finished it. No distortion of lower symmetry was looked for, except any that an order of spins or orbitals brings, so the crystal may be unstable against one.", "The hull is built from a list of measured and predicted phases of these elements, in the same method. Most of those were relaxed by a learned potential and then loosely by DFT, which in a few left the potential's cell as it was.", "In our tests the cohesive energies of 22 transition metals missed by 0.4 eV per atom on average, and a compound carries its elements' errors in proportion.", "Our list of phases has no other structure of this formula, so none was compared.", "r²SCAN puts the magnetic metals Cr, Fe and Co too low in energy beside many of their compounds, so one that has been made can seem unstable, most of all where that element is among its competing phases. In our tests, the formation energies of CoSb, Co₂P, Zr₂Co, HfCo₂, FeGe, FeSi and Cr₃Si lay about 0.1 to 0.2 eV per atom above measured ones, but those of Pt's alloys with Cr or Fe (CrPt₃, FePt, FePt₃ and Fe₃Pt) lay about as far below.", "Its gap is called direct or indirect in the zone of the magnetic cell, which is twice as large as the crystal's primitive cell and folds its bands.", "r²SCAN can choose the wrong magnetic order, or give one to a crystal that really has none."], "caution": "Some of these results are doubtful; see the notes after them.", "values": {"formation_energy_eV_per_atom": -0.115, "energy_above_hull_meV_per_atom": 125, "cohesive_energy_eV_per_atom": 4.15, "band_gap_eV": 0.12, "gap_is_direct": false, "least_direct_gap_eV": 0.21, "density_g_per_cm3": 8.37, "volume_Å3_per_atom": 12.06, "magnetic_order": "antiferromagnetic", "kind_of_order_is_decided_in_this_method": true, "net_moment_μB_per_formula_unit": 0.0, "dimensions_of_bonding": 3, "is_polar": false, "nearest_neighbours_Å": {"Co–Ga": 2.5, "V–Co": 2.5, "V–Cu": 2.5}, "neighbours": {"V": "4 Co at 2.50 Å, 4 Cu at 2.50 Å and 6 Ga at 2.89 Å", "Co": "4 V at 2.50 Å, 4 Ga at 2.50 Å and 6 Cu at 2.89 Å", "Cu": "4 V at 2.50 Å, 4 Ga at 2.50 Å and 6 Co at 2.89 Å", "Ga": "4 Co at 2.50 Å, 4 Cu at 2.50 Å and 6 V at 2.89 Å"}, "lowest_mixture_of_other_formulas": [{"formula": "Co2VGa", "space_group": "Fm-3m", "share_of_atoms": 0.5, "formation_energy_eV_per_atom": -0.318, "structure_is_from": "the Materials Project"}, {"formula": "Cu3Ga", "space_group": "P6_3/mmc", "share_of_atoms": 0.333, "formation_energy_eV_per_atom": -0.105, "structure_is_from": "the Materials Project"}, {"formula": "V3Ga", "space_group": "Fm-3m", "share_of_atoms": 0.167, "formation_energy_eV_per_atom": -0.278, "structure_is_from": "our own calculations"}], "energy_above_that_mixture_meV_per_atom": 125}, "structure": {"cell": {"a": 5.779}, "sites": [["V", "4a", 0, 0, 0], ["Co", "4c", 0.25, 0.25, 0.25], ["Cu", "4d", 0.75, 0.75, 0.75], ["Ga", "4b", 0.5, 0.5, 0.5]], "relaxed_in": "r²SCAN", "before_relaxation": {"source": "a calculated one from the Alexandria database", "space_group": "F-43m", "cell": {"a": 5.827}, "sites": [["V", "4a", 0, 0, 0], ["Co", "4c", 0.25, 0.25, 0.25], ["Cu", "4d", 0.75, 0.75, 0.75], ["Ga", "4b", 0.5, 0.5, 0.5]]}}, "notes_on_the_results": {"notes": ["The formation energy is relative to bcc V, ferromagnetic fcc Co (lower in r²SCAN than its usual form), fcc Cu and α-Ga.", "In its magnetic order, a distortion strains the crystal by up to 0.2% and shifts atoms by up to 0.01 Å, which is averaged out in the structure that is given.", "Calculated moments can open a gap as narrow as this crystal's in one that is really a metal, as r²SCAN's do in TaSe₂, though a real gap may also be wider."]}, "run_times": {"relaxation_and_ground_state": ["The learned potential PET-OMat, first guess at the structure, which DFT may not use (4 atoms): 8 s on 4 vCPUs (Intel Xeon).", "r²SCAN single point (4 atoms, 6×6×6 k-mesh, spin-polarised): 51 s on 4 vCPUs (Intel Xeon).", "r²SCAN relaxation, 2 runs (spin-polarised, 5 steps): 17 s (4 atoms, 9×9×9 k-mesh) and 30 s (8 atoms, 196 k-points) on 4 vCPUs (Intel Xeon).", "r²SCAN relaxation (4 atoms, 16×16×16 k-mesh, spin-polarised, 5 steps): 10 s on 16 vCPUs (AMD EPYC).", "r²SCAN single point, 9 runs (light settings): from 6 s (4 atoms, 9×9×9 k-mesh) to 89 s (16 atoms, 6×6×6 k-mesh, spin-polarised) on 4 vCPUs (Intel Xeon), summing to 5.5 min.", "r²SCAN single point (8 atoms, 2,048 k-points, spin-polarised): 29 s on 16 vCPUs (Intel Xeon).", "r²SCAN single point with band energies, 2 runs (8 atoms, 2,048 k-points, spin-polarised): 13 s (bands at 49 k-points) and 15 s (bands at 150 k-points) on 16 vCPUs (AMD EPYC).", "Together these used 47 vCPU-minutes."]}}